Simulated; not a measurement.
{"subject": "Segregation of S in place of Ru to the Σ9 (221)[1-10] symmetric tilt boundary of RuAl (CsCl type)", "series": ["Guests in place of Ru at the Σ9 (221)[1-10] symmetric tilt boundary of RuAl (CsCl type), in which the guest changes", "S in place of Ru at the grain boundaries of RuAl (CsCl type), in which the boundary changes"], "method": "Plane-wave PAW r²SCAN in our DFT code, at a cutoff of 450 eV, with no spin–orbit coupling, zero-point energy or entropy. The periodic cell has 144 sites and one guest for every 0.80 nm² of the boundary, 8.9 Å from its images. Its size is fixed, and its second boundary, whose atoms are held, is 12.2 Å away. The learned potential PET-MAD proposed forms at the boundary from 36 starts. r²SCAN relaxed 7 of those forms, mostly the likeliest to be lowest. The perfect crystal, in a cell of 128 sites, was searched likewise. Throughout, the perfect crystal included, the guest replaces one Ru atom. It may prefer another sort of site, which isn't compared here. A guest beside a vacancy wasn't tried, and a large one may lie lower there. Relaxations ran to 0.015 eV/Å, looser than the program's default, on 5 k-points with a Gaussian smearing of 0.25 eV. Each energy is a single point on 30 k-points, at a smearing of 0.15 eV, with a search for lower electronic states, extrapolated to no smearing. In those the program solves a few k-points and interpolates to the rest, which isn't its default, and the search's trials take a coarser mesh. The other cells' meshes are about as dense. The other methods are such single points on r²SCAN's lowest structures, scaled to their own volume of RuAl: PBEsol (360 eV, lengths × 0.9975) and RPBE (360 eV, lengths × 1.0131). Neighbours are an element's atoms up to 1.25 times as far as its nearest. A segregation energy is a form's energy less that of the guest's lowest form in the perfect crystal, so a negative one means that the boundary binds it. Whether the guest would dissolve or precipitate isn't tested.", "known_errors": "In our tests on 6 cases in conducting compounds, twice the area moved the lowest segregation energy by 0.03 eV on average (3% of the mean size, and at most 0.05 eV), and the change in the work of separation by 0.02 eV on average (2% of the mean size, and at most 0.03 eV). Harder searches on other potentials found a form over 0.05 eV lower, in the bulk or at the boundary, in 1 of 20 random cases, and on the faces in 1 of 20. The wider cells were of NiAl, RuAl and TiN, the searches were in those, ZrN and TaN, and neither had a silicide or an antisite.", "lab_check": "Too few measurements could be compared to pass or fail our segregation energies in conducting compounds. Against the only one, a loosely measured free energy in NiAl, r²SCAN bound the guest too strongly, by 438% of the measured size.", "clean_boundary": {"method": "r²SCAN", "crystal": "CsCl type", "sigma": 9, "disorientation_deg": 38.94, "energy_J_m2": 1.582, "excess_volume_A": 0.28, "work_of_separation_J_m2": 3.98, "roomiest_hole_radius_A": 2.03, "roomiest_hole_radius_in_the_bulk_A": 1.67, "repeat_in_coincidence_cells": 1, "found_by": "A search of 1,009 trials on interatomic potentials, ranked by the learned PET-MAD, varied the grains' slide, the boundary's number of atoms and its repeat, at the crystal's composition. r²SCAN relaxed the lowest candidates, and this is the lowest of those that ended soundly, or the simplest that ties with it. Another form lies within 3% of its energy."}, "in_the_perfect_crystal": [{"form": "in place of Ru", "r²SCAN": {"site_without_the_guest": {"neighbours": "8 Al at a mean 2.58 Å and 6 Ru at a mean 2.98 Å", "Voronoi_volume_A3": 13.3}, "guest_off_that_site_A": 0.57, "guest_to_neighbours_A": {"Al": [2.34, 2.62, 2.62, 2.62, 2.91, 2.91, 2.92], "Ru": [2.57, 2.58, 2.58]}, "guest_Voronoi_volume_A3": 14.4, "largest_move_of_the_host_A": 0.32, "guest_Bader_charge_e": -1.23}}], "at_the_boundary": [{"form": "in place of Ru, 0.9 Å from the plane", "such_places_per_nm2": 7.49, "r²SCAN": {"site_without_the_guest": {"neighbours": "7 Al at a mean 2.64 Å and 5 Ru at a mean 2.82 Å", "Voronoi_volume_A3": 13.8}, "guest_off_that_site_A": 1.06, "guest_to_neighbours_A": {"Ru": [2.3, 2.35, 2.37], "Al": [2.36, 2.42, 2.84]}, "guest_Voronoi_volume_A3": 15.1, "largest_move_of_the_host_A": 0.73, "guest_Bader_charge_e": -1.15, "segregation_energy_eV": -1.92}}, {"form": "in place of Ru, 1.6 Å from the plane", "such_places_per_nm2": 7.49, "r²SCAN": {"site_without_the_guest": {"neighbours": "8 Al at a mean 2.68 Å and 6 Ru at a mean 2.94 Å", "Voronoi_volume_A3": 14.0}, "guest_off_that_site_A": 1.42, "guest_to_neighbours_A": {"Ru": [2.24, 2.24, 2.27], "Al": [2.41, 2.68, 2.69, 2.69]}, "guest_Voronoi_volume_A3": 14.4, "largest_move_of_the_host_A": 0.79, "guest_Bader_charge_e": -0.97, "segregation_energy_eV": -1.48}}, {"form": "off its site, 1.3 Å from the plane, with one Ru site (the tightest) left empty 1.6 Å away", "such_places_per_nm2": 7.49, "r²SCAN": {"site_without_the_guest": {"neighbours": "7 Al at a mean 2.52 Å and 6 Ru at a mean 3.03 Å", "Voronoi_volume_A3": 13.3}, "guest_off_that_site_A": 1.64, "guest_to_neighbours_A": {"Ru": [2.26, 2.42, 2.42], "Al": [2.3, 2.52, 2.64, 2.64]}, "guest_Voronoi_volume_A3": 14.0, "largest_move_of_the_host_A": 0.88, "guest_Bader_charge_e": -1.2, "segregation_energy_eV": -1.41}}, {"form": "off its site, 1.1 Å from the plane, with one Ru site (the roomiest) left empty 2.1 Å away", "such_places_per_nm2": 3.75, "r²SCAN": {"site_without_the_guest": {"neighbours": "8 Al at a mean 2.62 Å and 6 Ru at a mean 3.06 Å", "Voronoi_volume_A3": 14.1}, "guest_off_that_site_A": 2.15, "guest_to_neighbours_A": {"Ru": [2.22, 2.25, 2.25], "Al": [2.24, 2.42]}, "guest_Voronoi_volume_A3": 15.0, "largest_move_of_the_host_A": 0.96, "guest_Bader_charge_e": -1.03, "segregation_energy_eV": -0.54}}], "lowest_form": {"segregation_energy_eV": {"r²SCAN": -1.92, "PBEsol": -1.75, "RPBE": -1.67}, "agreement": "The methods agree on the sign. In r²SCAN, PBEsol and RPBE the boundary binds the guest. They span 0.25 eV, or 13% of the largest.", "second_code": "On the same structures and the relaxations' k-points, VASP's r²SCAN differs from our DFT code's by -0.006 eV, or 0.3% of the value."}, "cohesion": {"method": "The cell is parted at the weakest cut that was found for the clean boundary (others may be as weak) by 13 Å of vacuum, with a dipole correction, and relaxed. The change in the work of separation is the guest's energy on the faces less that in its lowest form at the boundary (Rice and Wang's measure), so a positive one strengthens it and a negative one embrittles it. This is ideal brittle parting, with no plasticity, and it matters only as far as the guest gathers there. r²SCAN relaxed 3 of the potential's forms on the faces.", "lab_check": "Too few measurements could be compared to pass or fail our changes to cohesion in conducting compounds. r²SCAN had the right sign for 0 of 2 guests that mechanical tests find to strengthen NiAl's boundaries, or for 2 of 2 with the guest left where the cut finds it. No other compound was checked.", "doubts": ["Some of these results are doubtful; see the notes after them."], "with_the_guest_in_its_lowest_form_on_or_just_under_either_face": {"form": "0.5 Å beyond the outermost plane of a face that ends in Al and Ru, with one Ru site left empty 3.1 Å away", "r²SCAN": {"site_without_the_guest": {"neighbours": "4 Al at a mean 2.55 Å and 3 Ru at a mean 2.75 Å"}, "guest_off_that_site_A": 3.15, "guest_to_neighbours_A": {"Ru": [2.3, 2.3, 2.31], "Al": [2.51]}, "largest_move_of_the_host_A": 0.17, "guest_Bader_charge_e": -0.7, "change_in_work_function_eV": 0.12, "segregation_energy_eV": -4.93}, "change_in_work_of_separation_eV_per_guest": {"r²SCAN": -3.01, "PBEsol": -3.7, "RPBE": -3.27}, "at_this_coverage": {"r²SCAN": {"J_m2": -0.6, "percent_of_the_clean_work": -15.1}}, "agreement": "The methods agree on the sign. In r²SCAN, PBEsol and RPBE it lowers the work of separation of the boundary. They span 0.69 eV, or 19% of the largest."}, "with_the_guest_left_where_that_cut_finds_it": {"form": "0.9 Å beyond the outermost plane of a face that ends in Al and Ru, with one Ru site left empty on the other face", "r²SCAN": {"site_without_the_guest": {"neighbours": "4 Al at a mean 2.55 Å and 3 Ru at a mean 2.75 Å"}, "guest_to_neighbours_A": {"Al": [2.31], "Ru": [2.32, 2.35]}, "largest_move_of_the_host_A": 0.21, "guest_Bader_charge_e": -0.89, "change_in_work_function_eV": 0.18, "segregation_energy_eV": -4.42}, "change_in_work_of_separation_eV_per_guest": {"r²SCAN": -2.51, "PBEsol": -2.94, "RPBE": -2.71}, "at_this_coverage": {"r²SCAN": {"J_m2": -0.5, "percent_of_the_clean_work": -12.6}}, "agreement": "The methods agree on the sign. In r²SCAN, PBEsol and RPBE it lowers the work of this parting, which isn't the easiest. They span 0.43 eV, or 15% of the largest."}, "notes_on_the_results": {"doubts": ["In r²SCAN, PBEsol and RPBE, on the faces, the cell without the guest is magnetic, and the guest can change its moments.", "So its faces are metastable, and the value of a guest that disturbs them is unsure by up to about 0.4 eV."]}}, "structure": {"about": "The lowest form at the boundary, relaxed in r²SCAN, in Å, from the guest outwards. The boundary is normal to z.", "cell": [[6.328, 6.328, 0.0], [-6.328, 6.328, 0.0], [0.0, 0.0, 24.43]], "atoms": "S 0.00 0.00 0.00; Ru -0.75 0.64 2.08; Ru -0.74 -2.02 0.93; Al 1.52 -0.75 1.65; Ru 1.28 0.11 -2.00; Al -0.84 -1.38 -1.80; Al 1.39 2.34 -0.82; Al -0.76 2.77 0.90; Al -0.83 1.51 -2.68; Ru 1.28 -2.71 -1.25; Al -2.93 -0.72 1.40; Ru 3.48 0.65 -0.32; Ru -2.97 0.06 -2.13; Al 1.37 2.17 2.64; Al -2.93 2.26 -0.81; Al 1.37 -3.56 0.94; Al -0.74 -1.39 3.61; Ru -0.81 3.66 -1.26; Al 3.38 -1.41 -1.71; Ru -2.86 -2.64 -1.26; Ru 3.48 -2.08 0.94; Al -0.77 -4.10 -0.73; Ru 3.57 0.64 2.22; Ru 1.37 0.06 4.05; Ru -0.80 -0.59 -4.16; Al 1.31 -1.99 -3.71; Ru 1.37 -2.78 3.16; Al -2.84 2.17 2.63; Al 3.45 2.78 0.93; Ru 1.28 2.90 -3.24; Ru 1.33 4.25 0.94; Al 3.42 1.55 -2.73; Ru -0.80 -3.44 -3.23; Ru -0.74 3.58 3.12; Al -0.76 1.46 4.58; Al 1.31 0.77 -4.63; Al -0.74 -4.08 2.63; Ru -2.86 0.05 3.99; Ru -4.92 0.63 -0.31; Ru -2.84 -2.76 3.13; Al -2.91 -2.02 -3.75; Al 3.47 -1.45 3.61; Ru -2.90 2.91 -3.24; Al 1.30 4.92 -1.73; Ru 3.40 -0.59 -4.13; Ru -5.02 0.63 2.23; Al -2.91 0.77 -4.65; Ru -0.79 2.21 -5.15; Al 1.29 -4.79 -2.73; Al 5.58 -0.64 0.86; Al -0.80 4.36 -3.72; Ru 5.53 0.10 -2.02; Al 3.48 1.48 4.65; Ru 1.36 2.85 5.12; Al 1.37 -2.03 5.62; Ru -0.75 -0.65 6.07; Al 1.38 4.86 3.61; Ru -0.74 -3.46 5.12; Al -0.80 -2.68 -5.72; Ru 1.31 -1.31 -6.18; Ru -2.85 2.86 5.13; Ru -5.01 -0.60 -4.17; Ru 3.42 2.20 -5.18; Al -2.86 -2.03 5.60; Al -0.79 0.08 -6.64; Al 1.36 0.73 6.56; Ru 1.31 -4.12 -5.17; Ru 5.60 0.04 3.89; Al 1.37 -4.86 4.67; Al 1.32 3.65 -5.73; Ru -2.90 -1.31 -6.20; Ru 3.47 -0.65 6.06; Al -0.75 4.31 5.59; Al -2.86 0.72 6.53; Al 3.43 -2.67 -5.72; Al 5.53 0.76 -4.62; Ru 1.32 1.51 -7.11; Ru -0.76 2.17 7.04; Al 3.43 0.06 -6.63; Ru -2.90 1.52 -7.12; Ru -4.97 -0.66 6.06; Ru -0.79 5.03 -6.18; Al -0.75 -2.71 7.62; Al -0.78 2.88 -7.58; Ru 3.47 2.18 7.07; Al -5.01 0.07 -6.63; Ru 1.35 -1.34 8.09; Ru 1.35 -4.16 7.08; Al 1.32 -3.45 -7.59; Al 1.35 3.61 7.62; Al -0.76 0.05 8.53; Al 5.58 0.73 6.51; Ru -0.78 -2.01 -8.34; Ru -0.79 -4.82 -7.11; Ru -2.87 -1.34 8.08; Al 1.33 -0.51 -8.62; Al 3.46 -2.71 7.62; Al 3.43 2.88 -7.60; Al -2.89 -0.51 -8.63; Ru -0.78 0.77 -9.08; Al 3.46 0.04 8.53; Ru 1.35 1.49 9.02; Ru 3.44 -2.01 -8.33; Ru 1.33 4.32 -8.34; Ru -0.76 4.99 8.08; Ru -2.87 1.49 9.01; Ru 3.44 0.77 -9.08; Al -4.98 0.04 8.53; Al 1.34 2.13 -9.60; Al -0.76 2.86 9.48; Al 1.35 -3.47 9.49; Al -2.88 2.13 -9.60; Ru -0.76 -4.84 9.01; Al 5.55 -0.51 -8.62; Ru -5.00 0.77 -9.08; Ru 1.34 -2.59 -10.00; Ru -0.76 -2.03 10.23; Al 3.46 2.86 9.49; Al -0.77 -4.20 -9.60; Al 1.34 -0.52 10.52; Ru -0.77 3.74 -10.00; Ru -2.88 -2.59 -10.00; Al -2.87 -0.52 10.52; Ru 3.46 -2.03 10.23; Ru -0.77 0.76 10.98; Ru 1.35 4.30 10.23; Ru 1.34 0.08 -11.27; Al -0.77 -1.32 -11.27; Al -0.77 1.59 -11.27; Ru 3.45 0.76 10.98; Ru -2.88 0.08 -11.27; Al 1.34 2.13 11.49; Al 3.44 -1.32 -11.27; Al 3.44 1.59 -11.27; Al 5.56 -0.52 10.52; Al -2.88 2.13 11.49; Ru -4.99 0.76 10.98; Ru 1.34 -2.59 11.90; Al -0.77 -4.20 11.49; Al 1.34 -4.74 -11.27; Al -4.99 -1.32 -11.27; Ru -0.77 3.74 11.90; Ru -2.88 -2.59 11.90; Ru 5.55 0.08 -11.27"}, "run_times": ["relaxations with the learned potential PET-MAD, which propose the guest's sites, 3 runs (128 to 144 atoms): 57 to 269 s each on 16 vCPUs (AMD EPYC, Intel Xeon).", "r²SCAN relaxation in our DFT code, 18 runs (128 to 144 atoms): 93 to 866 s each on 8 vCPUs (AMD EPYC, Intel Xeon).", "r²SCAN single point, with a search for lower electronic states, in our DFT code, 2 runs (128 atoms): 162 to 386 s each on 16 vCPUs (AMD EPYC, AMD EPYC 9755).", "PBEsol stresses of the perfect crystal, for its lattice, in our DFT code (2 atoms): 5 s on 16 vCPUs (AMD EPYC).", "PBEsol single point, with a search for lower electronic states, in our DFT code, 2 runs (128 to 144 atoms): 126 to 277 s each on 16 vCPUs (AMD EPYC, Intel Xeon).", "PBEsol single point, with a search for lower electronic states, in our DFT code, 4 runs (128 to 144 atoms): 17 to 43 s each on one H200.", "RPBE stresses of the perfect crystal, for its lattice, in our DFT code (2 atoms): 5 s on 16 vCPUs (AMD EPYC).", "RPBE single point, with a search for lower electronic states, in our DFT code, 2 runs (128 to 144 atoms): 125 to 305 s each on 16 vCPUs (AMD EPYC).", "RPBE single point, with a search for lower electronic states, in our DFT code, 2 runs (128 to 144 atoms): 21 to 47 s each on one H100.", "r²SCAN single point, with a search for lower electronic states, in our DFT code, 7 runs (144 atoms): 35 to 94 s each on one H200.", "RPBE single point, with a search for lower electronic states, in our DFT code, 3 runs (144 atoms): 17 to 45 s each on one H200.", "r²SCAN relaxation in our DFT code (144 atoms): 481 s on 16 vCPUs (AMD EPYC).", "r²SCAN relaxation in our DFT code, 3 runs (144 atoms): 24 to 36 s each on one H200.", "r²SCAN relaxation in our DFT code, 2 runs (144 atoms): 24 s each on one H100.", "r²SCAN single point, with a search for lower electronic states, in our DFT code (144 atoms): 87 s on one H100.", "PBEsol single point, with a search for lower electronic states, in our DFT code (144 atoms): 35 s on one H100."]}